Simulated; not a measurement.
{"formula": "ZrCu3", "space_group": "Fm-3m", "property": "relaxed structure and formation energy", "method": {"name": "r²SCAN", "program": "dft", "known_error": "On alloys and other crystals with few anions or none in our tests, it missed measured formation enthalpies by 0.05 eV per atom and volumes by 1.5% on average. Its competing phases and elements may have used any of our builds. Put on one zero, their energies agreed within 0.13 meV per atom in nine of ten, but about one magnetic run in fifty ended in another state."}, "notes": ["A learned potential took the relaxation's first steps, and DFT finished it. No distortion of lower symmetry was looked for, except any that an order of spins or orbitals brings, so the crystal may be unstable against one.", "The hull is built from a list of measured and predicted phases of these elements, in the same method. Most of those were relaxed by a learned potential and then loosely by DFT, which in a few left the potential's cell as it was.", "In our tests the cohesive energies of 22 transition metals missed by 0.4 eV per atom on average, and a compound carries its elements' errors in proportion.", "The states at the Fermi level are averaged over about 0.1 eV.", "A label such as Cu1 counts that element's sites, in the structure's order.", "The formation energy is relative to ω-Zr (lower in r²SCAN than its usual form) and fcc Cu."], "values": {"formation_energy_eV_per_atom": -0.091, "energy_above_hull_meV_per_atom": 88, "cohesive_energy_eV_per_atom": 4.43, "band_gap_eV": 0.0, "states_at_fermi_level_per_eV_per_atom": 0.68, "unenhanced_sommerfeld_coefficient_mJ_per_K2_per_mol_of_atoms": 1.6, "density_g_per_cm3": 8.24, "volume_Å3_per_atom": 14.19, "magnetic_order": "none", "dimensions_of_bonding": 3, "is_polar": false, "nearest_neighbours_Å": {"Cu–Cu": 2.64, "Zr–Cu": 2.64}, "neighbours": {"Zr": "14 Cu (8 at 2.64 and 6 at 3.05 Å)", "Cu1": "8 Cu at 2.64 Å and 6 Zr at 3.05 Å", "Cu2": "10 Cu (4 at 2.64 and 6 at 3.05 Å) and 4 Zr at 2.64 Å"}, "lowest_mixture_of_other_formulas": [{"formula": "Zr3Cu8", "space_group": "Pnma", "share_of_atoms": 0.604, "formation_energy_eV_per_atom": -0.181, "structure_is_from": "the Materials Project"}, {"formula": "Zr14Cu51", "space_group": "P-6", "share_of_atoms": 0.396, "formation_energy_eV_per_atom": -0.176, "structure_is_from": "the Materials Project"}], "energy_above_that_mixture_meV_per_atom": 88}, "structure": {"cell": {"a": 6.101}, "sites": [["Zr", "4a", 0, 0, 0], ["Cu", "4b", 0.5, 0.5, 0.5], ["Cu", "8c", 0.25, 0.25, 0.25]], "relaxed_in": "r²SCAN", "before_relaxation": {"source": "a calculated one from the Alexandria database", "space_group": "Fm-3m", "cell": {"a": 6.168}, "sites": [["Zr", "4a", 0, 0, 0], ["Cu", "4b", 0.5, 0.5, 0.5], ["Cu", "8c", 0.25, 0.25, 0.25]]}}, "notes_on_the_results": {"notes": ["Another structure of this formula, one built by analogy in space group Pmmn, lies 43 meV per atom below the crystal. That structure has a formation energy of −0.134 eV per atom and 14.2 Å³ per atom, and is listed with 8 atoms in its primitive cell. On its own mesh of k-points, that structure's gap is zero in r²SCAN.", "No lower state came from starting with parallel or opposed spins."]}, "run_times": {"relaxation_and_ground_state": ["The learned potential PET-MAD, first guess at the structure, which DFT may not use (4 atoms): 11 s on 4 vCPUs (Intel Xeon).", "r²SCAN single point, 7 runs: from 6 s (4 atoms, 8×8×8 k-mesh, spin-polarised, light settings) to 14 s (8 atoms, 256 k-points, spin-polarised, light settings) on 4 vCPUs (Intel Xeon), summing to 59 s.", "r²SCAN relaxation, 2 runs (4 atoms): 10 s (9×9×9 k-mesh, 5 steps) and 23 s (16×16×16 k-mesh, 4 steps) on 4 vCPUs (Intel Xeon).", "r²SCAN single point with band energies (4 atoms, 9×9×9 k-mesh, bands at 132 k-points): 8 s on 4 vCPUs (Intel Xeon).", "Together these used 7.4 vCPU-minutes."]}}